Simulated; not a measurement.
{"formula": "TlInO2", "space_group": "R-3m", "property": "refractive index and optical absorption", "method": {"name": "r²SCAN by independent particles, moved to HSE06's gap, without excitons, local fields, phonons or spin–orbit coupling", "program": "dft", "known_error": "In our tests on 54 crystals with direct gaps over 1.2 eV, it missed the refractive index measured below the gap by 3% on average, while Abbe numbers were about a quarter too high, and absorption near the edge was often only half the measured."}, "notes": ["If p, d or f levels of Tl form a band edge, spin–orbit coupling mixes them, which can shrink the spread between polarisations.", "The onsets share the error of HSE06's gap. In our tests on 31 oxides and halides of Zn, Cd, Ga, In, Ge, Sn or Sb, HSE06's gap was nearly always narrower than the measured one, by 0.55 eV on average.", "Coordinates of k are in the reciprocal axes of the conventional cell.", "The remaining notes are on the crystal's structure and ground state.", "The gap of an oxide of Zn, Cd, In or tetravalent Sn in r²SCAN is often half the real one.", "With spin–orbit coupling a gap in r²SCAN is usually too narrow, so it needn't be nearer the real one than the gap without."], "caution": "Some of these results are doubtful; see the notes after them.", "values": {"refractive_index_at_long_wavelengths": 2.61, "electronic_permittivity": 6.84, "refractive_index_at_589_nm": 3.0, "refractive_index_at_589_nm_by_polarisation": {"across c": 2.93, "along c": 3.15}, "birefringence_at_long_wavelengths": 0.023, "birefringence_at_589_nm": 0.222, "abbe_number": null, "onset_of_direct_absorption_at_1_per_μm_eV": 2.09, "onset_above_band_gap_eV": 0.72, "onset_of_direct_absorption_at_10_per_μm_eV": 2.83, "direct_absorption_at_589_nm_per_μm": 1.2, "efficiency_of_an_ideal_solar_cell_0.5_μm_thick_by_direct_absorption_percent": 11.7}, "structure": {"cell": {"a": 3.328, "c": 19.339}, "sites": [["Tl", "3a", 0, 0, 0], ["In", "3b", 0, 0, 0.5], ["O", "6c", 0, 0, 0.2238]], "relaxed_in": "r²SCAN", "starting_structure": "a calculated one from the Materials Project"}, "ground_state": {"method": "r²SCAN", "program": "dft", "energy_above_hull_meV_per_atom": 70, "magnetic_order": "none"}, "notes_on_the_results": {"notes": ["Every transition is moved up by 0.63 eV, which makes the least direct gap 2.04 eV, as in HSE06. The band gap in HSE06 is 1.36 eV, and without phonons nothing is absorbed between the two.", "The transition across r²SCAN's least direct gap, at the zone-boundary point k = (0, 0, 1.5), is allowed: its Kane energy 2|p|²/m is 3.85 eV, as a mean over polarisations (0.00 across c and 12 along c).", "Some polarisation reaches 1 per μm at 2.05 eV, and at 2.49 eV all of them do, a spread of 0.45 eV. By axis, it is first reached at 2.49 eV across c and 2.05 eV along c.", "Up to 9 eV, the mean ε₂, smoothed by 0.1 eV, has peaks of 8.4 at 3.7 eV, 6.1 at 6.4 eV and 5.4 at 8.4 eV.", "Light of 589 nm lies above the direct gap, so the index there is the real part of a complex one, which we haven't tested and which can change fast with the wavelength. The mean index rises by 0.4121 from 656 to 486 nm, for an Abbe number of 4.9, which doesn't count, since the crystal absorbs at or near those wavelengths.", "Sunlight (AM1.5G) offers 34.2 mA/cm² above the band gap of 1.36 eV, of which a film 500 nm thick on a mirror, with no reflection at its front, absorbs 12.2 by direct transitions. With only the radiative loss of a perfect absorber with that gap, a film's efficiency would be 11.7%. With so indirect a gap a real film also absorbs with a phonon's help, as silicon does, and could be far more efficient.", "Spin–orbit coupling, which is left out, narrows the least direct gap by 0.05 eV, and may move the onsets by as much."]}, "run_times": {"this_property": ["HSE06 single point with band energies (4 atoms, 256 k-points, bands at 3 k-points): 19 s on 16 vCPUs (Intel Xeon).", "r²SCAN single point with independent-particle optics (4 atoms, 338 k-points, 169-point k-mesh for the optics, 33 bands, k·p interpolation between the k-points): 32 s on 4 vCPUs (Intel Xeon).", "r²SCAN single point with independent-particle optics (4 atoms, 338 k-points, 1 k-point for the optics, 7 empty bands): 9 s on 4 vCPUs (Intel Xeon).", "Together these used 7.8 vCPU-minutes."]}}